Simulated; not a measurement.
{"material": "amorphous Si₅₈H₄₂ at 1.776 g/cm³", "nominal_atomic_percent": {"H": 42.0, "Si": 58.0}, "how_its_cells_were_made": "Learned potentials (NEPs) cooled 6 melts of about 143 atoms (starting temperature 2100 to 2500 K) at 4.7 to 310 K/ps, at the stated density. Of several coolings of each, the amorphous one of lowest energy was annealed by the learned potential PET-MAD. The amorphous ones were 6 from NEP89. VASP, in r²SCAN+rVV10 without spin, then relaxed each glass's atoms at 0 K. Springs hindered gas molecules from forming while it was hot. The density is an input. So fast a quench leaves far more dangling bonds than a real film has, and the composition may really crystallise or unmix.", "cell": "Number 5 of 6. One cell's values scatter about the glass's.", "atoms_in_the_cell": {"H": 60, "Si": 82}, "structure": {"method": "A learned potential's quench, last relaxed in r²SCAN+rVV10 by our DFT code.", "cubic_cell_side_angstrom": 13.025, "positions_angstrom": {"H": [[11.99, 6.14, 3.36], [0.33, 6.82, 0.0], [2.63, 12.85, 0.3], [10.72, 2.39, 2.13], [5.48, 12.94, 11.93], [1.39, 6.37, 6.01], [6.55, 1.54, 2.99], [8.37, 1.65, 0.21], [6.99, 3.97, 1.25], [12.86, 2.4, 4.42], [7.42, 9.87, 1.73], [6.89, 8.79, 3.83], [5.34, 4.7, 12.68], [5.03, 7.02, 4.13], [8.84, 2.52, 3.55], [8.91, 0.47, 10.72], [6.02, 11.03, 5.22], [3.9, 5.71, 11.25], [3.29, 4.03, 9.02], [3.35, 2.11, 0.59], [10.11, 11.56, 2.35], [2.86, 6.84, 2.32], [8.9, 4.01, 8.39], [1.13, 4.07, 12.38], [5.52, 4.48, 4.83], [7.64, 8.82, 6.16], [7.01, 10.65, 11.96], [1.19, 7.07, 3.81], [9.11, 8.78, 4.38], [5.05, 6.77, 1.34], [8.49, 12.35, 12.67], [10.66, 0.4, 0.29], [8.59, 1.88, 6.44], [3.15, 1.25, 11.7], [6.65, 7.03, 12.79], [1.14, 3.78, 2.86], [4.19, 11.86, 2.75], [10.78, 10.37, 10.72], [5.19, 4.43, 7.71], [10.79, 3.19, 12.93], [12.64, 0.0, 4.14], [10.56, 12.4, 5.36], [5.05, 8.15, 12.28], [0.91, 12.23, 2.28], [12.68, 6.81, 5.81], [11.05, 5.55, 12.54], [5.62, 11.45, 0.72], [4.17, 10.13, 12.71], [6.02, 2.42, 12.72], [1.01, 1.48, 11.07], [8.34, 4.83, 2.73], [8.31, 1.83, 8.83], [6.92, 5.35, 6.59], [8.53, 6.61, 4.34], [8.47, 7.69, 2.38], [3.54, 3.83, 2.98], [3.06, 6.47, 12.99], [6.73, 1.79, 10.62], [12.62, 1.7, 0.9], [10.14, 6.03, 1.79]], "Si": [[10.09, 9.28, 5.39], [5.12, 8.44, 10.83], [3.36, 9.89, 10.17], [2.66, 0.89, 3.31], [10.81, 4.63, 4.71], [12.76, 0.71, 10.94], [11.35, 10.49, 2.14], [3.51, 1.28, 10.26], [10.11, 1.77, 3.34], [8.62, 5.13, 4.16], [3.58, 1.72, 6.56], [6.45, 0.83, 4.31], [12.14, 9.0, 8.19], [5.63, 1.37, 7.69], [12.13, 0.52, 0.13], [12.4, 1.6, 7.12], [2.5, 3.69, 5.87], [12.44, 5.14, 8.27], [0.05, 11.68, 1.2], [9.05, 12.84, 2.66], [2.21, 3.05, 9.37], [8.24, 4.61, 11.51], [4.26, 0.29, 4.86], [8.06, 6.73, 12.43], [5.43, 12.07, 7.89], [11.51, 6.03, 6.36], [4.06, 7.51, 5.16], [4.65, 11.08, 5.89], [6.51, 3.81, 12.88], [5.77, 4.5, 9.08], [10.49, 4.29, 11.97], [7.7, 11.85, 4.25], [0.85, 6.19, 9.76], [7.05, 9.79, 10.74], [10.85, 8.84, 11.33], [2.8, 6.64, 8.58], [9.28, 0.83, 9.32], [11.52, 2.47, 5.09], [3.48, 9.53, 0.85], [1.6, 11.89, 8.18], [2.95, 8.87, 8.11], [10.38, 7.83, 7.21], [2.32, 3.21, 3.58], [0.81, 3.41, 7.49], [11.44, 1.67, 9.28], [9.25, 11.82, 8.18], [1.07, 9.86, 7.13], [9.46, 11.51, 5.84], [11.2, 10.88, 9.15], [4.89, 8.86, 6.82], [10.88, 8.8, 0.64], [12.05, 9.35, 4.07], [6.73, 10.05, 3.05], [1.2, 9.89, 11.08], [8.73, 8.18, 10.74], [8.57, 7.22, 8.63], [0.18, 11.72, 10.01], [7.06, 8.66, 7.54], [5.58, 2.27, 9.82], [4.41, 10.39, 2.77], [12.9, 7.35, 3.19], [3.51, 0.72, 1.12], [2.78, 5.95, 6.33], [7.22, 10.73, 8.64], [7.16, 2.15, 6.09], [8.04, 4.96, 9.16], [11.7, 3.84, 10.05], [1.44, 0.56, 6.67], [1.0, 10.36, 4.84], [5.63, 12.9, 0.4], [4.57, 6.27, 10.03], [0.86, 4.17, 10.91], [3.62, 12.08, 9.36], [7.94, 0.29, 0.65], [9.34, 7.19, 1.3], [6.87, 4.38, 5.46], [1.23, 9.84, 0.39], [3.17, 9.6, 4.55], [1.03, 12.71, 4.53], [12.85, 8.2, 10.26], [3.64, 7.2, 1.11], [0.01, 7.93, 0.95]]}}, "density": {"method": "It's an input.", "g_per_cm3": 1.78}, "pressure": {"method": "The static pressure at that density, in r²SCAN+rVV10 by our DFT code.", "known_error": "It was within 1.5 GPa of VASP's in 19 films. It depends on the quench, and isn't a prediction of a deposited film's stress.", "gpa": 1.9}, "thermal_conductivity": {"method": "Calculated by the harmonic theory of Allen and Feldman, in r²SCAN+rVV10 without spin, by our plane-wave PAW DFT code. That relaxed the cell's atoms again at its volume, to 0.003 eV/Å, and found its force constants by perturbation theory, at 500 eV and the k-point (¼, ¼, ¼). They were interpolated to 4×4×4 wavevectors. The long-ranged forces of the Born charges are left out in this cell, where the filled and empty levels at that k-point, which may be a defect's, lie within 0.5 eV, and the levels there are smeared by 0.05 eV. A mode's diffusivity sums its couplings to the others by the heat flux, and we gave that sum's delta function a Gaussian's standard deviation of 1.1 meV, which is four spacings of the lower half of the modes. The modes have Bose–Einstein statistics, and the structure is frozen at every temperature. Anharmonicity, the long free paths of sound waves, any electrons' heat and a film's interfaces are left out.", "known_error": "It failed its check, and can read far too low. For 17 films of silicon nitride, silicon and carbon at room temperature, it gave a median 0.7 of the measured value, and 0.4 to 1.0 for eight in ten. It told them apart no better than one constant does. Hydrogenated silicon came out at a third of the measured value, and a bulk diamond-like carbon at under a tenth. Three carbon films read 0.8 to 1.5 at room temperature, and 0.4 to 0.9 at 100 K.", "at_300_k_w_per_m_k": 0.438, "along_x_y_and_z_at_300_k_w_per_m_k": [0.499, 0.429, 0.385], "by_temperature_w_per_m_k": {"100 K": 0.271, "150 K": 0.341, "200 K": 0.386, "250 K": 0.417, "300 K": 0.438, "400 K": 0.463, "500 K": 0.476, "600 K": 0.485}}, "run_times": ["r²SCAN+rVV10 relaxation, perturbation theory and Allen–Feldman sums in our DFT code (142 atoms): 2,085 s on 16 vCPUs (AMD EPYC)."]}